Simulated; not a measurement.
{"material": "amorphous Sb₃₇Ge₃₀Se₃₃", "nominal_atomic_percent": {"Ge": 30.0, "Sb": 37.0, "Se": 33.0}, "how_its_cells_were_made": "A learned potential (a NEP) cooled 6 melts of about 100 atoms (starting temperature 1200 K) at 0.7 K/ps, under 0.3 GPa, and another, PET-MAD, annealed them. VASP, in r²SCAN+rVV10 without spin, then relaxed each glass's atoms and volume at 0 K. The melts were cooled under a load, which was chosen to bring six trial glasses near their measured densities. So fast a quench leaves more disorder than a real glass has, and the composition may really crystallise or unmix.", "cell": "Number 2 of 6. One cell's values scatter about the glass's.", "atoms_in_the_cell": {"Ge": 31, "Sb": 38, "Se": 34}, "structure": {"method": "A learned potential's quench, last relaxed in r²SCAN+rVV10 by our DFT code.", "cubic_cell_side_angstrom": 14.335, "positions_angstrom": {"Ge": [[12.51, 3.32, 4.44], [3.54, 4.77, 1.05], [0.46, 1.06, 9.37], [8.28, 12.59, 5.21], [4.1, 3.69, 9.79], [0.05, 8.44, 5.11], [12.43, 6.4, 14.24], [0.26, 12.02, 5.2], [8.92, 6.88, 8.07], [9.31, 2.32, 9.87], [10.26, 11.83, 1.95], [0.48, 6.69, 3.29], [11.71, 9.79, 1.79], [2.24, 1.51, 1.64], [10.02, 3.86, 1.43], [9.97, 0.62, 13.84], [8.52, 7.01, 11.91], [1.41, 1.71, 5.57], [13.92, 9.9, 0.67], [10.14, 8.76, 11.24], [7.02, 13.51, 7.11], [12.5, 7.9, 8.92], [2.92, 5.11, 7.0], [1.05, 11.8, 1.53], [10.64, 5.14, 7.64], [3.85, 10.6, 13.2], [7.23, 1.86, 4.55], [10.32, 3.86, 5.46], [1.85, 8.31, 8.66], [2.03, 0.51, 13.62], [4.17, 7.11, 0.88]], "Sb": [[10.63, 12.42, 9.65], [13.38, 10.31, 12.38], [5.18, 9.66, 3.76], [0.15, 1.6, 12.02], [5.42, 1.23, 6.42], [9.23, 5.43, 3.52], [5.84, 1.57, 10.03], [5.91, 3.54, 1.29], [4.61, 7.58, 11.2], [10.18, 9.15, 8.61], [6.72, 8.79, 12.82], [10.27, 11.26, 12.27], [6.58, 4.41, 3.94], [1.73, 11.33, 11.55], [1.46, 4.29, 9.13], [6.76, 6.96, 0.64], [1.52, 4.21, 2.66], [12.39, 1.8, 8.31], [14.12, 12.82, 8.94], [6.07, 1.28, 12.89], [3.22, 3.41, 13.12], [6.89, 13.61, 3.17], [10.71, 13.13, 4.25], [7.72, 13.01, 13.0], [6.16, 9.14, 6.5], [7.97, 13.55, 9.61], [12.58, 7.67, 11.65], [7.69, 11.31, 1.31], [9.96, 4.79, 13.11], [3.29, 3.52, 4.85], [7.69, 8.69, 2.76], [12.08, 11.13, 5.77], [12.71, 3.52, 1.03], [0.79, 14.15, 3.44], [4.05, 13.58, 10.21], [4.41, 13.39, 4.73], [6.23, 11.66, 10.83], [12.53, 1.1, 2.8]], "Se": [[11.7, 2.41, 13.2], [3.39, 11.3, 1.15], [5.0, 4.9, 11.84], [1.61, 12.18, 7.21], [2.68, 7.49, 6.56], [11.97, 9.03, 4.11], [12.78, 6.19, 7.31], [0.8, 4.09, 12.37], [8.33, 3.03, 12.04], [3.34, 9.87, 9.64], [12.59, 5.59, 3.48], [3.58, 7.68, 3.11], [8.4, 10.24, 5.57], [1.42, 6.66, 10.28], [14.14, 9.52, 8.32], [2.97, 8.11, 13.27], [12.73, 13.92, 6.93], [2.33, 1.46, 7.85], [11.05, 4.19, 9.85], [5.14, 11.98, 6.91], [0.51, 12.94, 13.61], [11.29, 0.5, 10.57], [9.1, 1.65, 1.59], [9.15, 1.87, 6.05], [4.66, 1.23, 1.9], [5.12, 4.82, 7.93], [0.21, 7.53, 0.89], [10.66, 7.98, 0.62], [14.04, 3.28, 6.29], [7.59, 6.89, 6.11], [4.09, 13.74, 12.85], [11.57, 13.26, 0.53], [1.43, 10.25, 4.09], [7.52, 6.18, 9.88]]}}, "density": {"method": "The volume that VASP's r²SCAN+rVV10 gave after the learned potential's quench.", "known_error": "It was about 4% under the measured density in 32 chalcogenide glasses and films.", "g_per_cm3": 5.39}, "thermal_conductivity": {"method": "Calculated by the harmonic theory of Allen and Feldman, in r²SCAN+rVV10 without spin, by our plane-wave PAW DFT code. That relaxed the cell's atoms again at its volume, to 0.003 eV/Å, and found its force constants by perturbation theory, at 300 eV and Γ. They were interpolated to 4×4×4 wavevectors. The long-ranged forces of the Born charges are left out in this cell, where the filled and empty levels at that k-point, which may be a defect's, lie within 0.5 eV, and the levels there are smeared by 0.05 eV. A mode's diffusivity sums its couplings to the others by the heat flux, and we gave that sum's delta function a Gaussian's standard deviation of 0.35 meV, which is four spacings of the lower half of the modes. The modes have Bose–Einstein statistics, and the structure is frozen at every temperature. Anharmonicity, the long free paths of sound waves, any electrons' heat and a film's interfaces are left out.", "known_error": "It usually reads low, and it failed its check on changes. For about 35 chalcogenide glasses and films at room temperature, it gave a median of about 0.75 of the measured value, and 0.6 to 1.15 for eight in ten. Most bulk selenides read about 0.7, as did Ge₂Sb₂Te₅, the best-measured film, while one laboratory's films and two Te-rich glasses mostly read high. It followed the changes among bulk Ge–Ga–Se glasses, but among like tellurides it did worse than assuming none. Other temperatures are unchecked, and many such glasses soften or crystallise below 600 K.", "at_300_k_w_per_m_k": 0.178, "along_x_y_and_z_at_300_k_w_per_m_k": [0.164, 0.193, 0.176], "by_temperature_w_per_m_k": {"100 K": 0.164, "150 K": 0.172, "200 K": 0.175, "250 K": 0.177, "300 K": 0.178, "400 K": 0.178, "500 K": 0.179, "600 K": 0.179}}, "run_times": ["r²SCAN+rVV10 relaxation, perturbation theory and Allen–Feldman sums in our DFT code (103 atoms): 1,086 s on 16 vCPUs (AMD EPYC)."]}